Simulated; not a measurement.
{"formula": "Si2ON2", "space_group": "Cmc2_1", "property": "relaxed structure and ground state", "method": {"name": "r²SCAN0", "program": "dft", "in_general": "The crystal is relaxed with density functional theory in a plane-wave PAW code, using r²SCAN0, a hybrid of r²SCAN with a quarter of exact exchange, with spin. DFT starts from a learned potential's guess (PET-MAD or PET-OMat) where that lies near the starting structure, and from the starting structure too where the guess goes far. A few collinear magnetic orders are tried wherever a moment survives, and the relaxation keeps the starting symmetry unless such an order lowers it. All this is at 0 K, for perfectly ordered crystals, without zero-point energy, spin–orbit coupling, a Hubbard U or long-range dispersion forces. Here r²SCAN relaxes each crystal first and searches its magnetic orders. r²SCAN0 then relaxes it again on a coarser k-mesh, and its energy is corrected to the usual mesh by the change that r²SCAN shows between the two. In HSE06, where we tested it, that leaves an error of about 2 meV per atom in an insulator, and up to 20 in a metal. Where both functionals give a crystal no moments and a gap of over 0.15 eV, and r²SCAN shows that the coarser mesh displaces its structure, that is corrected in the same way."}, "structure": {"cell": {"a": 8.845, "b": 5.478, "c": 4.836}, "sites": [["Si", "8b", 0.1769, 0.1505, 0], ["O", "4a", 0, 0.2085, 0.0495], ["N", "8b", 0.219, 0.1239, 0.6555]], "relaxed_in": "r²SCAN0", "starting_structure": "a measured one from the Crystallography Open Database", "before_relaxation": {"space_group": "Cmc2_1", "cell": {"a": 8.872, "b": 5.492, "c": 4.849}, "sites": [["Si", "8b", 0.1768, 0.1511, 0], ["O", "4a", 0, 0.2127, 0.0515], ["N", "8b", 0.219, 0.1229, 0.6548]]}}, "values": {"volume_Å3_per_atom": 11.72, "density_g_per_cm3": 2.84, "formation_energy_eV_per_atom": -1.897, "band_gap_eV": 7.68, "least_direct_gap_eV": 7.68, "magnetic_order": "none"}, "measured": ["Measured at an unlisted temperature: a = 8.872 Å, b = 5.492 Å and c = 4.849 Å (Sjöberg et al., Acta Crystallographica C, 1991; COD 2000185). The relaxed volume is 0.8% smaller. In the measured cell, the relaxed fractional coordinates put every atom within 0.03 Å of its measured place."], "notes_on_the_results": {"notes": ["Relaxed Si₂ON₂: space group Cmc2_1, 10 atoms in the primitive cell, 11.72 Å³ per atom, 2.84 g/cm³", "Neighbours: Si has 1 O at 1.61 Å and 3 N (1 at 1.71 and 2 at 1.72 Å) [SiON₃ tetrahedron]. O has 2 Si at 1.61 Å (151° apart). N has 3 Si (1 at 1.71 and 2 at 1.72 Å). The shortest Si–Si distance is 2.93 Å.", "Formation energy: −1.897 eV per atom, from Si (space group Fd-3m), O₂ molecules and N₂ molecules.", "Magnetism: no moments.", "r²SCAN had relaxed the crystal to 11.87 Å³ per atom.", "Band gap (r²SCAN0): 7.68 eV, direct, at Γ. On this structure r²SCAN's gap is 5.68 eV, and direct."]}, "run_times": {"this_calculation": ["r²SCAN single point, 4 runs (10 atoms): from 4 s (36 k-points) to 9 s (360 k-points) on 4 vCPUs, summing to 26 s.", "r²SCAN relaxation (10 atoms, 72 k-points, 6 steps): 13 s on 4 vCPUs (Intel Xeon Platinum 8259CL).", "r²SCAN0 relaxation (10 atoms, 36 k-points, 5 steps): 16 s on 16 vCPUs (AMD EPYC).", "r²SCAN single point with band energies, 2 runs (10 atoms, 96 k-points): 6 s (bands at 4 k-points) and 14 s (bands at 100 k-points) on 4 vCPUs (AMD EPYC).", "r²SCAN0 single point (10 atoms, 60 k-points): 20 s on 16 vCPUs (Intel Xeon).", "Together these used 14 vCPU-minutes."]}}